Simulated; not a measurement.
{"formula": "C12H6MnN2O4", "space_group": "C2/c", "property": "orbital make-up of the electronic states", "method": {"name": "r²SCAN+rVV10, with Löwdin's projections of the states", "program": "our DFT code", "known_error": "In our tests on 61 crystals, our DFT code and VASP agreed within 0.05 eV on a centre and 1 point on a share nine times in ten, but another choice of orbitals often changes a share by 10 to 60% of itself, and typically moves a centre by 0.1 eV, or by 0.3 for an early metal's d and 0.7 for a metal's p."}, "notes": ["Our DFT code projects the states on free atoms' orbitals, made orthogonal by Löwdin's method, and our own script averages over energy, so counts and shares are approximate.", "A shell's centre is the mean energy of the middle 80% of its filled states, over all its element's atoms, and its marks are the means around their 10% and 90% points. Its count includes its share of the bonds, so a formally empty shell has one too.", "Energies are from the valence-band top, and states are counted down to −12 eV. A shell may have gaps between its marks, so its centre is a mean and needn't be a level. Weight in a distant band can pull a mark far out, and the centre too.", "The shares of the highest filled and the lowest empty state are means over any states that are degenerate with them. Those within 0.3 eV can differ, since a flatter band nearby can outweigh that state.", "The rest of the states lies in shells that aren't named, such as most elements' outer s, or in no orbital, as between the atoms. Most metals' empty p shells aren't projected on, so their neighbours' counts and shares take in part of that weight.", "The remaining notes are on the crystal's structure and ground state.", "Without a U, the gap in r²SCAN+rVV10 of a compound with moments on an open d shell can be several times too narrow.", "r²SCAN+rVV10 can choose the wrong magnetic order, or give one to a crystal that really has none."], "caution": "Some of these results are doubtful; see the notes after them.", "values": {"filled_shells": {"Mn 3d": {"electrons_per_atom": 5.2, "centre_eV": -1.64, "lower_mark_eV": -4.4, "upper_mark_eV": 0.0}, "C 2p": {"electrons_per_atom": 2.4, "centre_eV": -6.15, "lower_mark_eV": -9.6, "upper_mark_eV": -2.7}, "O 2p": {"electrons_per_atom": 4.7, "centre_eV": -4.51, "lower_mark_eV": -8.3, "upper_mark_eV": -2.0}, "N 2p": {"electrons_per_atom": 3.5, "centre_eV": -5.31, "lower_mark_eV": -9.8, "upper_mark_eV": -2.7}, "H 1s": {"electrons_per_atom": 0.6, "centre_eV": -7.02, "lower_mark_eV": -10.1, "upper_mark_eV": -4.6}}, "shares_within_0.3_eV_of_the_valence_band_top_percent": {"Mn 3d": 62, "O 2p": 18, "N 2p": 8, "C 2p": 6, "H 1s": 1, "the rest": 6}, "shares_within_0.3_eV_of_the_conduction_band_bottom_percent": {"C 2p": 62, "N 2p": 25, "O 2p": 7, "Mn 3d": 2, "the rest": 3}, "shares_of_the_highest_filled_state_percent": {"Mn 3d": 62, "O 2p": 21, "C 2p": 6, "N 2p": 4, "the rest": 6}, "shares_of_the_lowest_empty_state_percent": {"C 2p": 61, "N 2p": 23, "O 2p": 9, "Mn 3d": 2, "the rest": 4}}, "structure": {"cell": {"a": 12.084, "b": 14.621, "c": 8.944, "beta": 132.87}, "sites": [["Mn", "4e", 0, 0.034, 0.25], ["C", "8f", 0.0604, 0.244, 0.249], ["C", "8f", 0.133, 0.3247, 0.2762], ["C", "8f", 0.1787, 0.0886, 0.7007], ["C", "8f", 0.2022, 0.1626, 0.209], ["C", "8f", 0.2274, 0.2587, 0.7782], ["C", "8f", 0.2405, 0.324, 0.2621], ["O", "8f", 0.1413, 0.0748, 0.7994], ["O", "8f", 0.1569, 0.0347, 0.5727], ["N", "8f", 0.0988, 0.163, 0.2233], ["H", "8f", 0.1104, 0.3882, 0.3131], ["H", "8f", 0.1462, 0.2621, 0.794], ["H", "8f", 0.2261, 0.0964, 0.1823]], "relaxed_in": "r²SCAN+rVV10", "starting_structure": "a measured one from the Crystallography Open Database"}, "ground_state": {"method": "r²SCAN+rVV10", "program": "our DFT code", "energy_above_hull_meV_per_atom": 219, "magnetic_order": "antiferromagnetic"}, "notes_on_the_results": {"notes": ["What a shell has below the lowest energy that is counted, as in the 2s bands of N, O and F, is left out, so its count can be short. That limit may run through a band here, so the marks and centres of H 1s may depend on it."]}, "run_times": {"this_property": ["Our DFT code, r²SCAN+rVV10 single point with density of states (50 atoms, 4×4×4 k-mesh, 8×8×8 k-mesh for the density of states, spin-polarised): 10 min on 16 vCPUs (AMD EPYC)."]}}